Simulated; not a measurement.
{"formula": "Ba2NiH6", "space_group": "Cmce", "property": "spin–orbit splittings at the band edges", "method": {"name": "r²SCAN with spin–orbit coupling", "program": "dft", "known_error": "In our tests on 11 semiconductors with no atom heavier than tellurium, r²SCAN's split-off energies were typically 5% under the measured ones (in Carrier and Wei, arXiv:cond-mat/0403409), while its gaps are usually too narrow, and its spin splittings have had only one test against measurement (Sakano et al., arXiv:1205.3005)."}, "notes": ["The bands, and so the gap, were made self-consistent with spin–orbit coupling, with no atom moved.", "The crystal has an inversion, which with time reversal keeps every level twofold, so no band's spins are split.", "Coordinates of k are in the reciprocal axes of the conventional cell.", "The remaining notes are on the crystal's structure and ground state.", "The gap in r²SCAN is typically 20 to 30% too narrow, by our tests."], "values": {"r²SCAN_gap_without_the_coupling_eV": 1.3, "r²SCAN_gap_with_the_coupling_eV": 1.29, "valence_top_at": "near k = (0, 0.57, 0.01)", "conduction_bottom_at": "near k = (1, 0, 0.44)", "valence_spin_splitting_meV": 0, "valence_spin_splitting_coefficient_α_eV_Å": 0, "conduction_spin_splitting_meV": 0, "conduction_spin_splitting_coefficient_α_eV_Å": 0}, "structure": {"cell": {"a": 14.641, "b": 5.801, "c": 5.801}, "sites": [["Ba", "8d", 0.3606, 0, 0], ["Ni", "4a", 0, 0, 0], ["H", "8d", 0.1045, 0, 0], ["H", "8e", 0.25, 0.2501, 0.25], ["H", "8f", 0, 0.189, 0.189]], "relaxed_in": "r²SCAN", "starting_structure": "a guess, made by putting other elements into another crystal's structure, and relaxing or resizing it with learned potentials"}, "ground_state": {"method": "r²SCAN", "program": "dft", "energy_above_hull_meV_per_atom": 0, "magnetic_order": "none"}, "notes_on_the_results": {"notes": ["Without the coupling, neither edge is a threefold level that lies clear of the other bands, so no split-off energy is given."]}, "run_times": {"this_property": ["r²SCAN+SOC single point with band energies (18 atoms, 36 k-points, with a search for the band edges over many further k-points): 8 s on 16 vCPUs (Intel Xeon)."]}}